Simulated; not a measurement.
{"formula": "Mg3Au2Sn", "space_group": "P4/mmm", "property": "band gap", "method": {"name": "HSE06, without phonons or spin–orbit coupling", "program": "our DFT code", "known_error": "In our tests HSE06 closed several narrow gaps, of up to 0.3 eV, and an optical one of 0.75 eV. A zero can also be false where the real crystal has a lower symmetry."}, "values": {"band_gap_eV": 0.0, "band_gap_with_spin_orbit_eV": null}, "structure": {"cell": {"a": 3.258, "c": 11.04}, "sites": [["Mg", "1a", 0, 0, 0], ["Mg", "2g", 0, 0, 0.2961], ["Au", "2h", 0.5, 0.5, 0.1483], ["Sn", "1d", 0.5, 0.5, 0.5]], "relaxed_in": "r²SCAN", "starting_structure": "a calculated one, made by putting other elements into a structure from the Materials Project or the Crystallography Open Database and relaxing it with the learned potential PET-OMat"}, "ground_state": {"method": "r²SCAN", "program": "our DFT code", "energy_above_hull_meV_per_atom": 56, "band_gap_eV": 0.0, "band_gap_with_spin_orbit_eV": 0.0, "magnetic_order": "none"}, "repeats": [{"of": "relaxation and ground state", "report": ["Where the record gives no value, any figure that this repeat has for it isn't a value either.", "VASP relaxed Mg₃Au₂Sn again in r²SCAN, from our DFT code's structure but with its own starting spins, with VASP's own PAW files and energies of the elements. Our DFT code's values are in brackets.", "It has space group P4/mmm, with a = 3.272 Å (3.258 Å), c = 10.931 Å (11.040 Å), and no atom shifted by more than 0.009 Å within the cell.", "Formation energy: −0.441 eV per atom (−0.438).", "Volume: 19.50 Å³ per atom (19.53).", "Gap in HSE06: 0.00 eV (0.00).", "Gap in r²SCAN: 0.00 eV (0.00)."], "run_times": {"this_calculation": ["The learned potential PET-OMat, finite-difference Hessian to precondition DFT's relaxation, 2 runs (6 atoms): 8 s each on 4 vCPUs (Intel Xeon).", "Our DFT code, HSE06 single point with band energies (6 atoms, 36 k-points, bands at 3 k-points): 8 s on 16 vCPUs (AMD EPYC)."]}}], "notes_on_the_results": {"notes": ["HSE06 with spin–orbit coupling wasn't run, since so plain a metal would have no gap with it either."]}, "run_times": {"this_property": ["Our DFT code, HSE06 single point with band energies (6 atoms, 128 k-points, bands at 4 k-points): 16 s on 16 vCPUs (AMD EPYC)."]}}